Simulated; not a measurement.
{"formula": "La5Ru2Ga", "space_group": "I4/mcm", "property": "Mössbauer parameters", "of": {"nucleus": "99Ru"}, "method": {"name": "r²SCAN", "program": "dft", "known_error": "In our tests its isomer shifts missed 11 measured ones by 0.06 mm/s on average, of a range of 1.9."}, "notes": ["The parameters are for atoms at rest. Velocities are for the γ ray of 89.4 keV. The coupling is eQVzz, for the excited level's tabulated quadrupole moment Q of +231 mb (Stone, IAEA, INDC(NDS)-0833, 2021).", "The isomer shift is against Ru metal, from the density at the nucleus by a straight line that is fitted to the measured shifts of 11 sites. Four of those are complex ions, which we calculated in salts of our own choice. We haven't compared this nucleus's calculated couplings with measured ones."], "values": {"sites": {"Ru": {"isomer_shift_mm_per_s": 0.19, "quadrupole_coupling_mm_per_s": -0.27, "Vzz_1e21_V_per_m2": -3.51, "asymmetry": 0.2, "Vzz_axis": "at right angles to c (towards a neighbouring Ru)"}}}, "structure": {"cell": {"a": 7.901, "c": 14.195}, "sites": [["La", "4c", 0, 0, 0], ["La", "16l", 0.1684, 0.6684, 0.133], ["Ru", "8h", 0.3608, 0.8608, 0], ["Ga", "4a", 0, 0, 0.25]], "relaxed_in": "r²SCAN", "starting_structure": "a calculated one from the Alexandria database"}, "ground_state": {"method": "r²SCAN", "program": "dft", "energy_above_hull_meV_per_atom": 40, "magnetic_order": "none"}, "notes_on_the_results": {"notes": ["By Löwdin's projections, Ru's d orbitals hold 7.52 electrons, and dxy + dx²−y² − (dxz + dyz)/2 − dz² is +0.08, with z along the axis of Vzz. These counts move charge from anions to cations, so they compare only between sites with like neighbours, and to about 0.03 electron. A positive imbalance makes Vzz more positive, but uneven p orbitals, which aren't counted, often outweigh it."]}, "run_times": {"this_property": ["r²SCAN single point with electric field gradients (16 atoms, 432 k-points): 21 s on 16 vCPUs (AMD EPYC).", "r²SCAN single point with electric field gradients (16 atoms, 200 k-points): 41 s on 4 vCPUs (Intel Xeon).", "r²SCAN single point (16 atoms, 200 k-points): 58 s on 4 vCPUs (AMD EPYC).", "Together these used 12 vCPU-minutes."]}}